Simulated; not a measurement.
{"series": "Al in place of the oxide's cation in the middle of the oxide, for monoclinic ZrO₂ between electrodes, by the electrode", "what_changes": "the electrode", "about": "These values are gathered from the members' own records, and the series may have further members that aren't given here. A pair of members is compared in the methods that have both. The methods disagree on it if two put it in opposite orders, each by more than any stated margin, and it's otherwise too close to tell if one is within that margin. Signs are counted likewise. A percentage is null where the mean size is within the margin. Agreement between methods doesn't show that they're right.", "quantities": [{"quantity": "the formation energy at the electrode's Fermi level, with atoms from their elements, in eV", "methods_and_checks": ["Plane-wave PAW DFT, with waves that fade out about a cutoff of 510 eV and end at 561, a shifted 2×2×1 k-mesh and 0.2 eV of Gaussian smearing, extrapolated to none. The meta-GGA r²SCAN relaxed all the atoms, and so did the screened hybrid HSE06 for a defect that was put over 3.5 Å into the oxide. The other values, with the meta-GGA LAK's and the GGA PBEsol's, are single points on r²SCAN's structures. Each functional's last run had a search for lower electronic states, and a free spin unless a note says otherwise. A hybrid gives the oxide the widest gap of these, and is the least suited to the metal. Against 10 measured barriers for electrons, in stacks with stoichiometric interfaces, HSE06 was 1.34 eV off on average (42% of their size), mostly too low. That failed our check, as it did no better between like cases than predicting no change. Against 8 measured barriers for electrons, in stacks with oxidised interfaces, HSE06 was 0.80 eV off on average (25% of their size), mostly too low. That failed our check, as it did no better between like cases than predicting no change. A defect's shift of the barrier had the measured sign in 9 of 9 cases in HSE06, as a median over sites, though 7 of those medians were under 0.1 eV. No formation energy or size of a shift was checked. The members also differ in their sites' own bonding. Each stack has its own density, of 6 to 11 × 10¹³ defects per cm², and no energy is corrected to a lone defect."], "members": [{"member": "TiN(001) with 5.5 more O per nm², on the oxide's (010) face, 10.8 Å from the electrode's outer plane at interface 1, in the monoclinic ZrO₂, where Zr202 had seven O", "note": "Its charge state is −1 in HSE06, LAK and r²SCAN.", "HSE06": 2.79, "LAK": 2.6, "r²SCAN": 2.76}, {"member": "TiN(001), on the oxide's (010) face, 10.7 Å from the electrode's outer plane at interface 2, in the monoclinic ZrO₂, where Zr207 had seven O", "note": "Its charge state is −1 in HSE06, LAK and r²SCAN. In r²SCAN the bonding also changed over 5 Å from the defect (Zr129–O140), which is particular to this model, and the bands' shifts include that dipole. The electrode has drawn O outwards, so that the oxide's outer layers are rebuilt and have O vacancies of their own. This stack's scavenging energies on an inner site of N are for the electrode's middle plane. ", "HSE06": 1.59, "LAK": 1.34, "r²SCAN": 1.54}], "agreement": {"margin": 0.05, "all methods": {"on_each_member's_sign": {"agree": 2, "disagree": 0}, "on_each_pair's_order": {"agree": 1, "disagree": 0}}, "LAK against HSE06": {"on_each_member's_sign": {"agree": 2, "disagree": 0}, "on_each_pair's_order": {"agree": 1, "disagree": 0}, "mean_difference": -0.22, "mean_absolute_difference_as_percent_of_the_mean_size": 10.0, "mean_absolute_difference_in_changes_between_members_as_percent_of_their_mean_size": 5.0}, "r²SCAN against HSE06": {"on_each_member's_sign": {"agree": 2, "disagree": 0}, "on_each_pair's_order": {"agree": 1, "disagree": 0}, "mean_difference": -0.04, "mean_absolute_difference_as_percent_of_the_mean_size": 1.8, "mean_absolute_difference_in_changes_between_members_as_percent_of_their_mean_size": 1.7}}}]}